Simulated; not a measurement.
{"formula": "Ti2Br3Cl3", "space_group": "Pm", "property": "altermagnetism and spin splitting", "method": {"name": "r²SCAN+U+rVV10 (U = 1.4 eV on Ti)", "program": "dft", "known_error": "Its classing of a given order agreed with a second analysis for all 137 antiferromagnets in our tests, so it is as sure as the calculated order and structure."}, "notes": ["The remaining notes are on the crystal's structure and ground state.", "In our tests on five chlorides and bromides, the gap in r²SCAN with a U was up to 1.5 eV too narrow.", "r²SCAN+U+rVV10 can choose the wrong magnetic order, or give one to a crystal that really has none.", "A U can give moments to a compound with one d electron that really has none, as it does the metal SrVO₃, and VO₂, whose ions really pair."], "caution": "Some of these results are doubtful; see the notes after them.", "values": {"is_altermagnet": false, "largest_spin_moment_within_a_sphere_μB": 0.75, "best_other_order_less_best_altermagnet_meV_per_magnetic_atom": -0.2}, "structure": {"cell": {"a": 6.317, "b": 6.028, "c": 6.444, "beta": 118.72}, "sites": [["Ti", "2c", 0, 0.2516, 0], ["Br", "1a", 0.0134, 0, 0.6836], ["Br", "1a", 0.3256, 0, 0.3173], ["Br", "1b", 0.6725, 0.5, 0.6811], ["Cl", "1a", 0.7027, 0, 0.0064], ["Cl", "1b", 0.3009, 0.5, -0.0026], ["Cl", "1b", 0.9877, 0.5, 0.2925]], "relaxed_in": "r²SCAN+U+rVV10 (U = 1.4 eV on Ti)", "starting_structure": "a calculated one from the Open Quantum Materials Database"}, "ground_state": {"method": "r²SCAN+U+rVV10", "program": "dft", "energy_above_hull_meV_per_atom": 28, "magnetic_order": "antiferromagnetic"}, "notes_on_the_results": {"notes": ["In the calculated order, spins are opposed in all of the Ti–Ti pairs at 2.99 Å and in all at 3.03 Å. The real crystal's pattern can be another.", "It isn't an altermagnet, since a translation takes one spin's atoms to the other's, which makes the two spins' bands the same at every k-point. Of the orders that were searched, the best altermagnet lies within 0.5 meV per Ti of it, which is too close to rank. That compares the best order of each sort on the structure and k-points of the search's rougher runs, and so leaves out what each gains by relaxing."]}}